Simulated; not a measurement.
{"fragment": "cyclo[CH2CH2CH2CH2CH2CH2CH2CH]", "formula": "C8H15", "face": "Rh(111)", "about": "Part of a network of reactions for the thermal atomic layer deposition of Rh on itself. The slab was cut from the crystal at rev-vdW-DF2's lattice (a = 3.811 Å), and is 6.6 Å thick, with its lowest 50% of atoms held. In rev-vdW-DF2's tests of this slab with Cl, CO and an adatom, a finer k-mesh than the energies' moved an energy of adsorption by up to 0.01 eV (0.6%), a wider cell (where the site was the same) by 0.04 eV (2.1%), and more held layers by 0.06 eV (3.0%), where the percentages are of those energies' mean size. The clean slab has no moment in rev-vdW-DF2, but r²SCAN+rVV10 has a magnetic state that is 3 meV an atom lower, which isn't used.", "method": "Plane-wave PAW DFT. rev-vdW-DF2 made the structures and vibrations, from starts that learned potentials proposed, and r²SCAN+rVV10, optB88-vdW and RPBE are single points on those structures. optB88-vdW is close kin to rev-vdW-DF2, so their agreement shows little, and RPBE has no dispersion, so it binds large fragments too weakly. A star marks what is adsorbed. Each fragment is alone in its cell on a clean face, where a film that grows is crowded and rough. Energies are electronic, with no zero-point energy unless they say so. The slab is Rh64, with its lowest 32 atoms held, in a cell of 1.01 nm² by 25 Å, with a dipole correction. Its k-mesh is 2×2 shifted for structures and 3×3 shifted for energies, which are extrapolated from a Gaussian smearing of 0.2 eV. Each energy had a search for lower electronic states. rev-vdW-DF2's also tested for a magnet, and the other methods have spin only where it found one. Free molecules and solids were relaxed in rev-vdW-DF2 too, in cells and meshes of their own, and each method has one cutoff for them and the slab. Atoms count as bonded within 1.22 times the sum of their covalent radii plus 0.1 Å, and hollows of different stacking aren't told apart. Wavenumbers are with the slab held still, so by the reduced mass the stretch of a bond to one of its atoms is too low, by up to about half where that atom is much the lighter.", "search": "The learned potential PET-MAD relaxed 112 starts, which were made by docking it at random sites. It then tried 96 changes to the lowest. Another learned potential relaxed 144 more starts. DFT relaxed 4 of the proposed structures.", "known_errors": ["Against 9 binding energies of H, O and small molecules on Ru, Rh and Ir, derived from measurements, the mean absolute error was 0.33 eV (29% of the mean size) in rev-vdW-DF2, 0.49 (43%) in r²SCAN+rVV10, 0.33 (29%) in optB88-vdW and 0.29 (25%) in RPBE. In rev-vdW-DF2, all of them were too strong. RPBE's error is mostly that of NH₃ and two alkanes, which it binds too weakly or not at all. In rev-vdW-DF2, 7 differences between them of over 0.2 eV (0.61 on average) were 25% off, and 100% had the right sign. So rev-vdW-DF2 missed our pass mark (0.2 eV and 25%, with differences under 50% off and 85% right in sign). Trends between faces are barely tested. No measured case had a halogen, a precursor or a large ligand, or was on Mo or a compound.", "A random 75 early fragments were searched again, about three times as hard and from another seed. In rev-vdW-DF2 that found a state over 0.1 eV lower (3% of a mean formation energy) in 6 of them, by at most 0.8 eV. The larger ones among them had had about 50 to 65 starts on PET-MAD, where later ones have 112."], "first_starts_that_became_something_else_on_PET-MAD": {"cyclo[CH2CH2CH2CH2CH2CH2CHCH]* + H*": 2}, "formation_energy_eV": {"reaction": "8 CH4(g) → cyclo[CH2CH2CH2CH2CH2CH2CH2CH]* + 8.5 H2(g)", "rev-vdW-DF2": 5.22, "r²SCAN+rVV10": 5.66, "optB88-vdW": 5.16, "RPBE": 8.24, "range": "3.08 eV, 51% of their mean size (0.50 eV without RPBE)", "signs": "agree"}, "in_rev-vdW-DF2": {"bonded": "C to 1 Rh", "bonds_to_the_slab_Å": {"C1–Rh(s)": [2.12]}, "own_bonds_Å": {"C1–C3": 1.54, "C3–C6": 1.54, "C6–C9": 1.52, "C9–C12": 1.53, "C12–C15": 1.53, "C15–C18": 1.54, "C1–C21": 1.53, "C18–C21": 1.53}, "bader_charge_e": -0.06, "bader_charges_e": {"C1": -0.11, "C3": 0.04, "C6": 0.04, "C9": 0.03, "C12": 0.05, "C15": 0.05, "C18": 0.03, "C21": 0.04}, "work_function_eV": {"clean": 5.43, "with_it": 4.42}, "d_band_centre_of_the_bonded_atoms_when_clean_eV": -1.77, "largest_move_of_a_slab_atom_Å": 0.15, "wavenumbers_cm-1": "36 50 86 89 136 167 195 240 259 275 340 349 426 453 512 564 686 731 761 782 791 825 903 938 942 946 992 1033 1060 1085 1089 1107 1112 1145 1180 1190 1209 1226 1246 1268 1281 1297 1307 1315 1329 1333 1347 1372 1380 1381 1404 1407 1427 1449 2495 2581 2611 2646 2776 2850 2867 2899 2910 2924 2932 2939 2944 2956 2971", "poses_and_their_eV_above_it_on_the_structures_mesh": [["C to 1 Rh", 0.0], ["C to 1 Rh", 0.02]], "structure_Å": "C1 0.00 0.00 2.13; H2 -0.40 1.05 1.97; C3 1.23 0.20 3.04; H4 0.85 0.35 4.07; H5 1.70 1.16 2.75; C6 2.35 -0.85 3.07; H7 2.99 -0.65 3.95; H8 3.02 -0.64 2.19; C9 2.01 -2.33 3.00; H10 2.95 -2.89 2.86; H11 1.41 -2.50 2.07; C12 1.24 -2.96 4.17; H13 1.13 -4.03 3.93; H14 1.86 -2.91 5.08; C15 -0.14 -2.38 4.47; H16 -0.04 -1.42 5.00; H17 -0.64 -3.06 5.18; C18 -1.05 -2.18 3.24; H19 -0.71 -2.82 2.39; H20 -2.07 -2.54 3.47; C21 -1.18 -0.73 2.77; H22 -1.52 -0.12 3.64; H23 -2.08 -0.67 2.08; Rh(s) 0.44 -0.58 0.14"}, "run_times": ["a search for a fragment's poses with the learned potential PET-MAD (87 atoms): 637 s on 16 vCPUs (AMD EPYC).", "relaxations with a learned potential, and not DFT (87 atoms): 26 s on one shared H100.", "rev-vdW-DF2 relaxation of a slab, 5 runs (64 to 87 atoms): 27 to 232 s each on 16 vCPUs (AMD EPYC).", "rev-vdW-DF2 single point on a slab, with a search for lower electronic states, 3 runs (64 to 87 atoms): 18 to 529 s each on 16 vCPUs (AMD EPYC).", "r²SCAN+rVV10 single point on a slab, with a search for lower electronic states, 2 runs (64 to 87 atoms): 101 to 252 s each on 16 vCPUs (AMD EPYC).", "optB88-vdW single point on a slab, with a search for lower electronic states, 2 runs (64 to 87 atoms): 40 to 93 s each on 16 vCPUs (AMD EPYC).", "RPBE single point on a slab, with a search for lower electronic states, 2 runs (64 to 87 atoms): 29 to 70 s each on 16 vCPUs (AMD EPYC).", "rev-vdW-DF2 force constants of an adsorbate by finite differences in the DFT code, 4 runs (87 atoms): 617 to 810 s each on 16 vCPUs (AMD EPYC)."]}